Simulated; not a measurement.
{"title": "A matched pair for the selective deposition of Mo: Mo(CO)₆, with AcOH as the inhibitor, on Mo(110) and on SiO₂", "precursor": "Mo(CO)₆ [hexacarbonylmolybdenum]", "inhibitor": "AcOH [acetic acid]", "co-reactant": "H₂ [hydrogen]", "series": ["Selective deposition: each precursor, after AcOH [acetic acid], on two surfaces. The first is bare Mo(110), and the second is amorphous SiO₂ with 4.1 OH per nm²", "Selective deposition: Mo(CO)₆ [hexacarbonylmolybdenum], after each inhibitor, on two surfaces. The first is bare Mo(110), and the second is amorphous SiO₂ with 4.1 OH per nm²"], "method": "Plane-wave PAW DFT, on periodic slabs. Learned potentials quenched any glass and proposed the poses and paths, and r²SCAN+rVV10 refined the lowest, so it gives the structures, bond lengths and charges. The other functionals' energies are single points on those structures, with hybrids only where the slab has a gap. A lower pose or path may exist, and only a few sorts of first reaction were searched. On a layer those were up to three sorts at what is left of the surface, and one attack on the inhibitor.", "known_errors": "Such calculations failed our test of whether they predict a measured selectivity. A kinetic rule, which we fixed beforehand, turned their energies into a call of growth on one surface, on the other, or with no selectivity. It was right for 22 of 50 published cases (44%), where always saying “no selectivity” is right for 25. Of the 25 selective cases it got 6 and had 3 backwards, and it called 9 of the other 25 selective. Where all the functionals agreed it was right for 19 of 38. On 24 further cases it got 11, as does that same guess. This tests the slabs, the energies and that rule together, and says nothing of any one energy's accuracy. The simpler comparisons of rates that are given here weren't tested themselves, and neither they nor the methods' agreement should be read as a forecast of whether or where a film grows. Each surface is one small, ideal patch, which is taken to stay as it is. A rate is that of the most reactive site that was found, however scarce, so a face with few such sites can seem as reactive as one with many. Steps, grain boundaries, dirt, later reactions, the precursor's decomposition in the gas and the growth of nuclei are left out, so a ratio of first steps' rates isn't a film's selectivity. This method's transition states missed our check against measurements: r²SCAN+rVV10 put 18 of 19, mostly of small molecules on silicon and metals, lower against the gas than experiments do, and was off by 0.38 eV on average (76% of their mean size, or 3.7 decades in a rate at 250 °C), and rev-vdW-DF2 by 0.30 eV (59%). A second check judged r²SCAN+rVV10's mean errors by pass marks that we fixed beforehand. Its measurements are mostly of small molecules, and its desorptions mostly of weakly bound ones, near 200 K. The 55 free-energy barriers to desorption from metals were 22% off, mostly too high, which passes, but is no better than guessing one value for all (rev-vdW-DF2 was 30% off, mostly too low, and misses). Without Au and Ag r²SCAN+rVV10's error is 32%, which would miss. The 31 on bare oxides and graphite were 18% off, which passes (rev-vdW-DF2 was 29% off, and misses). The 20 prefactors of desorption were 1.5 decades off, mostly too high, which only just passes, but is no better than guessing one value for all. The 16 free-energy barriers to a first reaction on metals were 26% off, mostly too low, which misses (rev-vdW-DF2 was 26% off, mostly too low, and misses). The 14 free-energy barriers to a layer's decomposition on metals were 51% off, mostly too high, which misses, and is no better than guessing one value for all (rev-vdW-DF2 was 50% off, and misses). The worst was four times too high, in a perfect layer that left its fragments no free site, and 3 more layers gave no value. The 10 chances that a precursor reacts at a collision were 4.2 decades off, too high in 8, which misses, and is no better than guessing one value for all (rev-vdW-DF2 was 4.0 decades off, too high in 8, and misses). About half of those references are our estimates from the dose that saturates a face, whereas the calculation is for its best site. The 12 chances that H₂ or CH₄ reacts at a collision with a metal were 1.6 decades off, too high in 12, which passes (rev-vdW-DF2 was 1.0 decades off, too high in 10, and passes). The 43 full layers' densities were 27% off, which misses. On metals the outcome was right for 42 of 43 molecules that react on heating, and 18 of 27 that leave whole, which misses. Another 5 of its slowest cases hadn't ended. No rate was checked for a precursor of Mo, Ru or Hf, on a native oxide, or for any precursor on a layer. The SiO₂ slab isn't in its lowest form. The values here count from the slab as it was prepared, unless they say otherwise.", "definitions": "Energies are electronic ones, in eV, with no zero-point term. A binding energy, a top and a reaction energy count from the surface and the molecule apart, and are negative where they lie lower. A reaction's top is its highest saddle, or what stands in for one, and its products may lie higher still. Its barrier is that top above the whole molecule's bound state, as it's given. No barrier was searched between that state and the gas or a path's start, so the desorption barrier is taken as the binding's size. A reaction's values are those of the site where its path was followed, and its product may lie lower at another. A table of the fastest reaction's rates takes each method's own fastest at each temperature. But on a layer each reaction's way in from the gas was followed too, and gives the top where it's the harder step. A layer's loss counts from the intact layer, with any co-reactant apart. It's that of one of the better-held molecules, so a weaker one may go sooner, and the last ones later. A method that has no value for it is given r²SCAN+rVV10's in the fates. Those and the uptakes are a freshly dosed layer's, before any co-reactant. A star marks what is bound to the surface, and ·H a molecule or ligand that has taken up a hydrogen.", "rates": {"about": "Rates are by transition-state theory, from each named method's energies on r²SCAN+rVV10's structures, with a value for each temperature. The spread is the range of the methods' logarithms. rev-vdW-DF2 and optB88-vdW are close kin, so their agreement shows little. Gases are ideal, with their translation, rigid rotation, symmetry number and spin. Calculated vibrations are r²SCAN+rVV10's harmonic ones, of the whole molecule and of the surface's light atoms that it engages. A small imaginary one counts as real, and any under 50 cm⁻¹ is raised to that. Estimated vibrations come from a rule of ours, which turns a gas's rigid motions into soft vibrations and is fitted to calculated ones, so their prefactors are only typical ones. On 919 calculated states, most of them outside that fit, it misses the free energy's thermal part by 12% on average (about 13-fold in a rate at 280 °C), and by far more with bulky ligands, so it's shifted to match a like calculated state where there is one. For a bulky precursor that is bonded or reacting on an insulator's layer, that shift instead comes from fits of ours to how tightly its structure is held, made on about 4,000 calculated states. With each face left out in turn, they miss those states' thermal part by 5% on average (about threefold in a rate at 250 °C). They're less sure in the most crowded states, and at a top that is no saddle. On a conductor's layer the same fits are used, and are less sure, since they were made on insulators. They're corrected there by half of their mean miss on the clean face, for that precursor or else for others. Every site is taken to cover 0.2 nm², to match the calculated one, to ignore its neighbours and to trap each molecule that strikes it while it's empty. Desorption follows from that by detailed balance. “At once” marks a constant over kT/h, about 10¹³ s⁻¹, where this theory fails and no spread is given. A reaction's rate is how fast an unreacted site is converted for good, if that were its only reaction. A product can fall back until its by-product leaves, or until a further step uses it up, which is assumed to take a second. Only the time that a site spends unreacted is counted, so a rate can exceed that step's. A layer's group that leaves as a molecule counts as lost only once it's in the gas. An H atom that splits off an arriving molecule on a metal is assumed not to return. The rate includes the wait for a molecule, so it can't exceed the collisions, and methods that all reach that limit may still differ on the barrier. Tunnelling, other conformers and a weakly bound molecule's free gliding are left out, so the spread isn't the whole error. These are single steps on an ideal face, and not rates of growth.", "celsius": [150, 250, 350], "pressures_Pa": {"precursor": 10, "inhibitor": 100, "co-reactant": 100}}, "surfaces": {"Mo(110)": {"is": "bare Mo(110)", "work_function_eV": {"r²SCAN+rVV10": 4.74}}, "SiO₂": {"is": "amorphous SiO₂ with 4.1 OH per nm²", "note": "This is one patch of 1.5 nm² of one glass, whose sites differ from each other and from other patches'. It has strained small rings, and hollows about 5 Å deep.", "slab's_band_edges_from_the_vacuum_eV": {"r²SCAN+rVV10": {"highest_filled": -8.15, "lowest_empty": -1.93}, "HSE06-D3(BJ)": {"highest_filled": -9.09, "lowest_empty": -1.75}}}}, "precursor_on_the_clean_surfaces": {"Mo(110)": {"cell": "1.12 nm², 64 atoms before the gas, 3×3 k-points and 540 eV", "doubts": ["Some of these results are doubtful; see the notes after them."], "whole_molecule": {"held_by": "9 bonds between its C and the face's Mo, 4 bonds between its Mo and the face's Mo and 5 bonds between its O and the face's Mo", "shortest_distances_Å": {"its C to the face's Mo": 2.02, "its Mo to the face's Mo": 2.69, "its O to the face's Mo": 2.12}, "its_most_stretched_bond": "Mo–C, by 22%", "bader_charge_of_the_bound_molecule_e": -3.18, "binding_energy_eV": {"r²SCAN+rVV10": -5.35, "rev-vdW-DF2": -4.77, "optB88-vdW": -4.51, "spread": "0.84 eV (16%)"}, "vibrations": "calculated", "desorption": {"log10_prefactor_per_second_at_250_C": 20.0, "log10_rate_constant_per_second": {"r²SCAN+rVV10": [-44.3, -32.0, -23.7], "rev-vdW-DF2": [-37.4, -26.4, -19.0], "optB88-vdW": [-34.3, -23.9, -16.9], "spread": [10.0, 8.1, 6.8]}}}, "fastest_reaction_by_r²SCAN+rVV10_at_250_C": {"equation": "Mo(CO)₆ → Mo(CO)₅* + CO*", "doubts": ["Some of these results are doubtful; see the notes after them."], "sort": "scission of its Mo–CO bond", "lengths_at_its_top_Å": {"Mo–C, parting": 2.7}, "bader_charge_of_the_gas's_atoms_at_its_end_e": -3.06, "reaction_energy_eV": {"r²SCAN+rVV10": -5.92, "rev-vdW-DF2": -5.3, "optB88-vdW": -5.03, "spread": "0.89 eV (15%)"}, "vibrations": "calculated", "log10_prefactor_per_second_at_250_C": 12.5, "notes_on_the_results": {"doubts": ["One of its bonds parts where no saddle was located, so its saddle is that of another stage.", "Its reaction energy is that of a lower form of the product, to which no way was calculated."]}}, "notes_on_the_results": {"doubts": ["The bound molecule has a bond far longer than in the gas (Mo–C, by 22%), so it's only loosely called whole."]}}, "SiO₂": {"cell": "1.45 nm², 101 atoms before the gas, 1×1 k-points and 540 eV", "whole_molecule": {"held_by": "2 hydrogen bonds between its O and the face's H", "shortest_distances_Å": {"its O to the face's H": 1.9}, "bader_charge_of_the_bound_molecule_e": 0.0, "binding_energy_eV": {"r²SCAN+rVV10": -0.76, "rev-vdW-DF2": -0.64, "optB88-vdW": -0.95, "HSE06-D3(BJ)": -0.89, "ωB97M-V": -0.78, "spread": "0.31 eV (41%)"}, "vibrations": "calculated", "desorption": {"log10_prefactor_per_second_at_250_C": 17.6, "log10_rate_constant_per_second": {"r²SCAN+rVV10": [9.9, 11.4, 12.3], "rev-vdW-DF2": [11.3, 12.5, "at once"], "optB88-vdW": [7.5, 9.5, 10.8], "HSE06-D3(BJ)": [8.3, 10.1, 11.3], "ωB97M-V": [9.6, 11.1, 12.2], "spread": [3.8, 3.0, null]}}}, "fastest_reaction_by_r²SCAN+rVV10_at_250_C": {"equation": "Mo(CO)₆ → Mo(CO)₅* + CO", "sort": "loss of its CO to the gas", "lengths_at_its_top_Å": {"Mo–C, parting": 3.02, "Mo–O, forming": 2.88}, "reaction_energy_with_the_by_product_in_the_gas_eV": {"r²SCAN+rVV10": 0.25, "rev-vdW-DF2": 0.41, "optB88-vdW": 0.06, "HSE06-D3(BJ)": 0.16, "ωB97M-V": 0.05, "spread": "0.36 eV (144%)"}, "desorption_barrier_of_the_by_product_eV": {"r²SCAN+rVV10": 0.11, "rev-vdW-DF2": 0.09, "optB88-vdW": 0.14, "HSE06-D3(BJ)": 0.12, "ωB97M-V": 0.11, "spread": "0.05 eV (45%)"}, "vibrations": "calculated", "log10_prefactor_per_second_at_250_C": 13.3}}}, "inhibitor_on_the_clean_surfaces": {"Mo(110)": {"cell": "1.12 nm², 64 atoms before the gas, 3×3 k-points and 540 eV", "doubts": ["Some of these results are doubtful; see the notes after them."], "whole_molecule": {"held_by": "1 bond between its C and the face's Mo and 4 bonds between its O and the face's Mo", "shortest_distances_Å": {"its C to the face's Mo": 2.16, "its O to the face's Mo": 2.13}, "its_most_stretched_bond": "C–O, by 20%", "bader_charge_of_the_bound_molecule_e": -1.01, "binding_energy_eV": {"r²SCAN+rVV10": -1.94, "rev-vdW-DF2": -1.69, "optB88-vdW": -1.72, "spread": "0.25 eV (13%)"}, "vibrations": "calculated", "desorption": {"log10_prefactor_per_second_at_250_C": 18.7, "log10_rate_constant_per_second": {"r²SCAN+rVV10": [-4.0, 0.3, 3.3], "rev-vdW-DF2": [-1.0, 2.8, 5.3], "optB88-vdW": [-1.4, 2.5, 5.1], "spread": [3.0, 2.5, 2.0]}}}, "fastest_reaction_by_r²SCAN+rVV10_at_250_C": {"equation": "AcOH → C₂H₃O* + O* + H*, in which further bonds part too", "sort": "scission of its O–H bond", "lengths_at_its_top_Å": {"O–H, parting": 1.26}, "bader_charge_of_the_gas's_atoms_at_its_end_e": -2.68, "reaction_energy_eV": {"r²SCAN+rVV10": -4.46, "rev-vdW-DF2": -4.04, "optB88-vdW": -4.04, "spread": "0.42 eV (9%)"}, "vibrations": "calculated", "log10_prefactor_per_second_at_250_C": 13.1, "notes_on_the_results": {"doubts": ["Bonds other than its own changed too, and the energies include that."]}}, "other_reactions": [{"equation": "AcOH → C₂H₃O₂* + H*, by C–H scission", "doubts": ["Some of these results are doubtful; see the notes after them."], "r²SCAN+rVV10": {"reaction_energy_eV": -2.2}, "notes_on_the_results": {"doubts": ["Its reaction energy is that of a lower form of the product, to which no way was calculated."]}}], "notes_on_the_results": {"doubts": ["The bound molecule has a bond far longer than in the gas (C–O, by 20%), so it's only loosely called whole."]}}, "SiO₂": {"cell": "1.45 nm², 101 atoms before the gas, 1×1 k-points and 540 eV", "whole_molecule": {"held_by": "2 hydrogen bonds between its O and the face's H and 1 hydrogen bond between its H and the face's O", "shortest_distances_Å": {"its O to the face's H": 1.74, "its H to the face's O": 1.82}, "bader_charge_of_the_bound_molecule_e": 0.03, "binding_energy_eV": {"r²SCAN+rVV10": -1.1, "rev-vdW-DF2": -1.05, "optB88-vdW": -1.18, "HSE06-D3(BJ)": -1.12, "ωB97M-V": -1.06, "spread": "0.13 eV (12%)"}, "vibrations": "calculated", "desorption": {"log10_prefactor_per_second_at_250_C": 17.8, "log10_rate_constant_per_second": {"r²SCAN+rVV10": [5.9, 8.2, 9.7], "rev-vdW-DF2": [6.5, 8.7, 10.1], "optB88-vdW": [4.9, 7.4, 9.0], "HSE06-D3(BJ)": [5.7, 8.0, 9.6], "ωB97M-V": [6.4, 8.6, 10.0], "spread": [1.6, 1.3, 1.1]}}}, "fastest_reaction_by_r²SCAN+rVV10_at_250_C": {"equation": "OH* + AcOH → OAc* + H₂O", "sort": "condensation of its O–H with the face's O–H group", "lengths_at_its_top_Å": {"O–H, parting": 1.17, "Si–O, parting": 1.78, "H–O, forming": 1.22, "Si–O, forming": 1.84}, "reaction_energy_with_the_by_product_in_the_gas_eV": {"r²SCAN+rVV10": 0.02, "rev-vdW-DF2": 0.08, "optB88-vdW": -0.01, "HSE06-D3(BJ)": 0.03, "ωB97M-V": -0.02, "spread": "0.10 eV"}, "the_same_with_the_product_settled_to_a_lower_form_which_the_rates_do_not_use_eV": {"r²SCAN+rVV10": -0.14, "rev-vdW-DF2": -0.14, "optB88-vdW": -0.2, "HSE06-D3(BJ)": -0.17, "ωB97M-V": -0.16, "spread": "0.06 eV (43%)"}, "desorption_barrier_of_the_by_product_eV": {"r²SCAN+rVV10": 0.55, "rev-vdW-DF2": 0.53, "optB88-vdW": 0.59, "HSE06-D3(BJ)": 0.54, "ωB97M-V": 0.48, "spread": "0.11 eV (20%)"}, "vibrations": "calculated", "log10_prefactor_per_second_at_250_C": 12.2}, "other_reactions": [{"equation": "AcOH → OAc* + H*, by O–H scission, opening one of the face's Si–O bonds", "doubts": ["Its top is the highest structure on the lowest way through all that DFT's search calculated, and may be no true saddle.", "Some of these results are doubtful; see the notes after them."], "r²SCAN+rVV10": {"reaction_energy_eV": -0.92}, "notes_on_the_results": {"doubts": ["At 250 °C its product mostly falls back.", "Its top has no imaginary vibration among the atoms that were moved, so it's very flat, or needs more of the face to move."]}}]}}, "inhibitor_layers": {"Mo(110)": {"form": "a layer of C₂H₃O and O from AcOH, held by C–Mo and O–Mo bonds (AcOH → C₂H₃O* + O* + ½ H₂)", "doubts": ["Some of these results are doubtful; see the notes after them."], "molecules_in_the_cell": 6, "molecules_per_nm2": 3.9, "height_Å": 3.7, "bonds_to_the_face_of_its_largest_fragment": {"C–Mo": {"for_each_molecule": 2.8, "mean_Å": 2.27}, "O–Mo": {"for_each_molecule": 2.7, "mean_Å": 2.21}}, "share_of_the_face_hidden_from_above": 0.85, "widest_opening_from_above_Å": 1.7, "widest_opening_with_one_missing_Å": 2.7, "energy_of_adding_the_first_eV": {"r²SCAN+rVV10": -3.98, "rev-vdW-DF2": -3.7, "optB88-vdW": -3.73, "spread": "0.28 eV (7%)"}, "loss_by_heat": {"equation": "C₂H₃O* → CH₃* + CO*", "doubts": ["An acid's layer on a metal may also decompose by C–O or C–H scission, which wasn't searched, and so may go far sooner than this.", "Some of these results are doubtful; see the notes after them."], "vibrations": "calculated and estimated", "notes_on_the_results": {"doubts": ["By r²SCAN+rVV10 at 250 °C its product mostly falls back, so its rate of crossing is an upper limit on its decomposing by this path.", "In C₂H₃O* → CH₃* + CO* nothing was followed to the gas. Its products lie where the path ended, which may be far above their lowest places. So the molecule may decompose nearly as fast as it crosses that top."]}}, "loss_by_H₂": {"equation": "C₂H₃O* + H₂ → C₂H₄O + H*", "doubts": ["Some of these results are doubtful; see the notes after them."], "note": "In r²SCAN+rVV10 its top is crossed far faster than this, and the rate is set by the escape of what leaves.", "vibrations": "calculated", "notes_on_the_results": {"doubts": ["The layer is crowded, in that its weakest molecule gains 1.1 eV less than a lone one in r²SCAN+rVV10. Any one molecule's loss can relieve that, so a fast loss may only thin the layer."]}}, "notes_on_the_results": {"doubts": ["A lone molecule's first product reacted further as DFT relaxed it, and the layer is of what it became. In a crowded layer that might not happen."]}}, "SiO₂": {"form": "a layer of C₂H₃O₂ from AcOH, held by O–Si bonds, in place of some of the face's OH (AcOH + OH* → C₂H₃O₂* + H₂O)", "molecules_in_the_cell": 5, "molecules_per_nm2": 3.4, "height_Å": 2.2, "bonds_to_the_face": {"O–Si": {"for_each_molecule": 1.0, "mean_Å": 1.65}}, "hydrogen_bonds": {"the face's O–H to its O": {"for_each_molecule": 0.2, "mean_Å": 1.73}}, "share_of_the_face_hidden_from_above": 0.6, "widest_opening_from_above_Å": 4.5, "widest_opening_with_one_missing_Å": 7.0, "face's_protons_left_in_the_cell": {"O–H": 1}, "energy_of_adding_the_first_eV": {"r²SCAN+rVV10": -0.14, "rev-vdW-DF2": -0.14, "optB88-vdW": -0.2, "HSE06-D3(BJ)": -0.17, "ωB97M-V": -0.16, "spread": "0.06 eV (43%)"}, "loss_by_heat": {"equation": "C₂H₃O₂* + H* → AcOH", "doubts": ["Some of these results are doubtful; see the notes after them."], "reaction_energy_with_the_by_product_in_the_gas_eV": {"r²SCAN+rVV10": 1.58, "rev-vdW-DF2": 1.35, "optB88-vdW": 1.54, "HSE06-D3(BJ)": 1.57, "ωB97M-V": 1.6, "spread": "0.25 eV (16%)"}, "vibrations": "calculated", "notes_on_the_results": {"doubts": ["The step C₂H₃O₂* + H* → AcOH uses up a cell's 1 remaining acidic H, so by itself it can take at most 1 of its 5 molecules, and only thins the layer.", "The layer is crowded, in that its weakest molecule gains 0.3 eV less than a lone one in r²SCAN+rVV10. Any one molecule's loss can relieve that, so a fast loss may only thin the layer."]}}, "loss_by_H₂": {"equation": "C₂H₃O₂* + H₂ → AcOH + H*", "doubts": ["Some of these results are doubtful; see the notes after them."], "vibrations": "calculated", "notes_on_the_results": {"doubts": ["The layer is crowded, in that its weakest molecule gains 0.3 eV less than a lone one in r²SCAN+rVV10. Any one molecule's loss can relieve that, so a fast loss may only thin the layer."]}}}}, "precursor_on_a_full_layer": {"Mo(110)": {"note": "These take the layer as given, though r²SCAN+rVV10 doesn't show it to stay at 250 or 350 °C.", "cell": "1.54 nm², with 130 atoms in the slab and its layer, 2×2 k-points and a cutoff of 540 eV", "whole_molecule": {"held_by": "no bond or hydrogen bond, going by distances", "shortest_distances_Å": {"its O to an inhibitor's H": 2.51}, "height_of_its_Mo_above_the_undisturbed_layer's_highest_heavy_atom_Å": 2.3, "bader_charge_of_the_bound_molecule_e": -0.03, "binding_energy_eV": {"r²SCAN+rVV10": -0.58, "rev-vdW-DF2": -0.45, "optB88-vdW": -0.69, "spread": "0.24 eV (41%)"}, "vibrations": "estimated", "desorption": {"log10_prefactor_per_second_at_250_C": 16.4, "log10_rate_constant_per_second": {"r²SCAN+rVV10": [10.9, 12.0, 12.7], "rev-vdW-DF2": [12.4, "at once", "at once"], "optB88-vdW": [9.5, 10.9, 11.7], "spread": [2.9, null, null]}}}, "other_reactions": [{"doubts": ["Its top is a structure with a sum of its reacting bonds' lengths held where, in DFT's own scan along that, the force on its spring changed sign.", "Some of these results are doubtful; see the notes after them."], "r²SCAN+rVV10": {"reaction_energy_eV": -1.27}, "notes_on_the_results": {"doubts": ["Its top is a constrained structure, and no saddle.", "Other bonds changed too, or an inhibitor was pushed up, and the energies include that."]}}]}, "SiO₂": {"note": "These take the layer as given, though r²SCAN+rVV10 doesn't show it to stay at 150 or 250 or 350 °C.", "cell": "1.45 nm², with 126 atoms in the slab and its layer, 1×1 k-points and a cutoff of 540 eV", "whole_molecule": {"held_by": "no bond or hydrogen bond, going by distances", "shortest_distances_Å": {"its O to an inhibitor's C": 2.81}, "height_of_its_Mo_above_the_undisturbed_layer's_highest_heavy_atom_Å": 0.3, "bader_charge_of_the_bound_molecule_e": -0.01, "binding_energy_eV": {"r²SCAN+rVV10": -0.7, "rev-vdW-DF2": -0.55, "optB88-vdW": -0.85, "HSE06-D3(BJ)": -0.73, "ωB97M-V": -0.75, "spread": "0.30 eV (43%)"}, "vibrations": "estimated", "desorption": {"log10_prefactor_per_second_at_250_C": 16.4, "log10_rate_constant_per_second": {"r²SCAN+rVV10": [9.4, 10.7, 11.6], "rev-vdW-DF2": [11.2, 12.2, 12.9], "optB88-vdW": [7.6, 9.3, 10.5], "HSE06-D3(BJ)": [9.0, 10.4, 11.4], "ωB97M-V": [8.8, 10.3, 11.3], "spread": [3.6, 2.9, 2.4]}}}, "other_reactions": [{"equation": "Mo(CO)₆ → Mo(CO)₅* + CO", "r²SCAN+rVV10": {"reaction_energy_with_the_by_product_in_the_gas_eV": 0.63}}]}}, "precursor_on_a_layer_with_one_molecule_missing": {"Mo(110)": {"note": "These take the layer as given, though r²SCAN+rVV10 doesn't show it to stay at 250 or 350 °C.", "cell": "1.54 nm², with 123 atoms in the slab and its layer, 2×2 k-points and a cutoff of 540 eV", "doubts": ["Some of these results are doubtful; see the notes after them."], "not_searched": ["No further reaction was searched, since in the learned potential the precursor reacts freely with the face itself."], "whole_molecule": {"held_by": "no bond or hydrogen bond, going by distances", "shortest_distances_Å": {"its O to the face's Mo": 3.15}, "height_of_its_Mo_above_the_undisturbed_layer's_highest_heavy_atom_Å": 2.1, "bader_charge_of_the_bound_molecule_e": -0.06, "binding_energy_eV": {"r²SCAN+rVV10": -0.66, "rev-vdW-DF2": -0.5, "optB88-vdW": -0.74, "spread": "0.24 eV (36%)"}, "vibrations": "estimated", "desorption": {"log10_prefactor_per_second_at_250_C": 16.4, "log10_rate_constant_per_second": {"r²SCAN+rVV10": [9.9, 11.2, 12.0], "rev-vdW-DF2": [11.8, 12.7, "at once"], "optB88-vdW": [8.9, 10.3, 11.3], "spread": [2.9, 2.4, null]}}}, "fastest_reaction_by_r²SCAN+rVV10_at_250_C": {"equation": "Mo(CO)₆ → Mo(CO)₅* + CO*", "doubts": ["Some of these results are doubtful; see the notes after them."], "sort": "scission of its Mo–CO bond", "reaction_energy_eV": {"r²SCAN+rVV10": -1.88, "rev-vdW-DF2": -1.48, "optB88-vdW": -1.49, "spread": "0.40 eV (21%)"}, "vibrations": "estimated", "notes_on_the_results": {"doubts": ["A constrained structure stands in for its transition state, so its rate is rough. By r²SCAN+rVV10 at 250 °C its product mostly falls back, so its rate rests on the assumed further step, and would be higher if that is quicker, as when its parts move apart on the metal or one of them desorbs.", "No top was located before its product, and none is given. A constrained structure beyond that product stands in for one in its rates, which would be about the same without it."]}}, "notes_on_the_results": {"doubts": ["The search took the layer to a lower form. Relaxed alone in r²SCAN+rVV10, it lies 0.14 eV lower for the bound precursor, and that energy counts from it. No barrier to the layer's change was calculated."]}}, "SiO₂": {"note": "These take the layer as given, though r²SCAN+rVV10 doesn't show it to stay at 150 or 250 or 350 °C.", "cell": "1.45 nm², with 121 atoms in the slab and its layer, 1×1 k-points and a cutoff of 540 eV", "whole_molecule": {"held_by": "no bond or hydrogen bond, going by distances", "shortest_distances_Å": {"its O to an inhibitor's C": 2.82}, "height_of_its_Mo_above_the_undisturbed_layer's_highest_heavy_atom_Å": 0.4, "bader_charge_of_the_bound_molecule_e": -0.01, "binding_energy_eV": {"r²SCAN+rVV10": -0.65, "rev-vdW-DF2": -0.51, "optB88-vdW": -0.78, "HSE06-D3(BJ)": -0.65, "ωB97M-V": -0.68, "spread": "0.27 eV (42%)"}, "vibrations": "estimated", "desorption": {"log10_prefactor_per_second_at_250_C": 16.4, "log10_rate_constant_per_second": {"r²SCAN+rVV10": [10.0, 11.2, 12.1], "rev-vdW-DF2": [11.7, 12.6, "at once"], "optB88-vdW": [8.5, 10.0, 11.0], "HSE06-D3(BJ)": [10.0, 11.2, 12.0], "ωB97M-V": [9.6, 10.9, 11.8], "spread": [3.2, 2.6, null]}}}, "fastest_reaction_by_r²SCAN+rVV10_at_250_C": {"equation": "Mo(CO)₆ → Mo(CO)₅* + CO", "sort": "loss of its CO to the gas", "lengths_at_its_top_Å": {"Mo–C, parting": 3.18, "Mo–O, forming": 2.91}, "reaction_energy_with_the_by_product_in_the_gas_eV": {"r²SCAN+rVV10": 0.65, "rev-vdW-DF2": 0.8, "optB88-vdW": 0.47, "HSE06-D3(BJ)": 0.6, "ωB97M-V": 0.42, "spread": "0.38 eV (58%)"}, "desorption_barrier_of_the_by_product_eV": {"r²SCAN+rVV10": 0.21, "rev-vdW-DF2": 0.16, "optB88-vdW": 0.25, "HSE06-D3(BJ)": 0.17, "ωB97M-V": 0.21, "spread": "0.09 eV (43%)"}, "vibrations": "calculated and estimated", "log10_prefactor_per_second_at_250_C": 13.1}, "other_reactions": [{"equation": "[C₂H₃O₂]* + Mo(CO)₆ → [C₂H₃O₂]Mo(CO)₅* + CO, where the inhibitor's group is in square brackets", "r²SCAN+rVV10": {"reaction_energy_with_the_by_product_in_the_gas_eV": 0.47}}]}}}